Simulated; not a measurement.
{"formula": "Hf2Pd2Cu2InGa", "space_group": "P-4m2", "property": "plasma frequency and Fermi velocity", "method": {"name": "r²SCAN", "program": "The DFT code and BoltzTraP2 26.3.1", "known_error": "In our tests on 28 metals, its plasma frequencies missed the measured ones by 13% in the median and were mostly too high, most of all in the magnets Fe and FeSn, at 1.7 and 2.6 times the measured."}, "notes": ["BoltzTraP2 interpolated the bands from 165 irreducible k-points. The sums over the Fermi surface are at 300 K, without spin–orbit coupling. The plasma frequency is Drude's, unscreened. All electrons are taken to have one mean free path λ, which isn't calculated. Correlations that make electrons heavier are left out."], "values": {"plasma_frequency_eV": 4.09, "rms_fermi_velocity_1e5_m_per_s": 5.56, "resistivity_times_mean_free_path_1e-16_ohm_m2": 17.0, "lowest_plasma_frequency_eV": 3.84, "highest_plasma_frequency_eV": 4.21, "resistivity_times_mean_free_path_along_best_axis_1e-16_ohm_m2": 16.1, "resistivity_times_mean_free_path_along_worst_axis_1e-16_ohm_m2": 19.3}, "structure": {"cell": {"a": 4.482, "c": 6.42}, "sites": [["Hf", "1a", 0, 0, 0], ["Hf", "1c", 0.5, 0.5, 0.5], ["Pd", "2g", 0, 0.5, 0.263], ["Cu", "2g", 0, 0.5, 0.7371], ["In", "1b", 0.5, 0.5, 0], ["Ga", "1d", 0, 0, 0.5]], "relaxed_in": "r²SCAN", "starting_structure": "a calculated one from the Open Quantum Materials Database"}, "ground_state": {"method": "r²SCAN", "program": "dft", "energy_above_hull_meV_per_atom": 56, "magnetic_order": "none"}, "notes_on_the_results": {"notes": ["The plasma frequency is 4.21 eV in the ab plane and 3.84 along c, with a root mean square of 4.09. On their own k-mesh, these sums have 0.33 states per eV and atom at the Fermi level.", "The resistivity times λ is 16.1 × 10⁻¹⁶ Ω m² in the ab plane and 19.3 along c, with a harmonic mean of 17.0."]}, "run_times": {"this_property": ["r²SCAN single point with band energies, 2 runs (8 atoms, 360 k-points): 25 s (bands at 72 k-points) and 37 s (bands at 165 k-points) on 4 vCPUs (AMD EPYC).", "r²SCAN single point with band energies (8 atoms, 360 k-points, bands at 320 k-points): 19 s on 16 vCPUs (AMD EPYC).", "BoltzTraP2, band interpolation and Boltzmann transport, 2 runs (8 atoms, 5 bands): 5 s (165 irreducible k-points) and 6 s (72 irreducible k-points) on 4 vCPUs (Intel Xeon).", "Together these used 9.9 vCPU-minutes."]}}